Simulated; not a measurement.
{"formula": "FeRhAl2", "space_group": "P4/mmm", "property": "orbital make-up of the electronic states", "method": {"name": "r²SCAN, with Löwdin's projections of the states", "program": "our DFT code", "known_error": "In our tests on 61 crystals, our DFT code and VASP agreed within 0.05 eV on a centre and 1 point on a share nine times in ten, but another choice of orbitals often changes a share by 10 to 60% of itself, and typically moves a centre by 0.1 eV, or by 0.3 for an early metal's d and 0.7 for a metal's p."}, "notes": ["Our DFT code projects the states on free atoms' orbitals, made orthogonal by Löwdin's method, and our own script averages over energy, so counts and shares are approximate.", "A shell's centre is the mean energy of the middle 80% of its filled states, over all its element's atoms, and its marks are the means around their 10% and 90% points. Its count includes its share of the bonds, so a formally empty shell has one too.", "Energies are from the Fermi level, and states are counted down to −12 eV, or −17 for Al 3p. A shell may have gaps between its marks, so its centre is a mean and needn't be a level. Weight in a distant band can pull a mark far out, and the centre too.", "Densities of states are of both spins, and are converged to about 5%, except beside narrow peaks and in dips. Those at the Fermi level are averaged over about 0.1 eV, so beside a steep edge they take in its tail.", "The rest of the states lies in shells that aren't named, such as most elements' outer s, or in no orbital, as between the atoms. Most metals' empty p shells aren't projected on, so their neighbours' counts and shares take in part of that weight.", "The remaining notes are on the crystal's structure and ground state.", "r²SCAN puts the magnetic metals Cr, Fe and Co too low in energy beside many of their compounds, so one that has been made can seem unstable, most of all where that element is among its competing phases.", "r²SCAN can give a metal moments that are too large, or that the real one lacks, and can choose the wrong order."], "values": {"filled_shells": {"Fe 3d": {"electrons_per_atom": 6.9, "centre_eV": -2.21, "lower_mark_eV": -4.2, "upper_mark_eV": -0.7}, "Rh 4d": {"electrons_per_atom": 8.5, "centre_eV": -3.21, "lower_mark_eV": -5.7, "upper_mark_eV": -1.4}, "Al 3p": {"electrons_per_atom": 2.2, "centre_eV": -4.21, "lower_mark_eV": -7.9, "upper_mark_eV": -1.2}}, "states_at_the_fermi_level_per_eV_per_atom": 0.17, "mean_states_per_eV_per_atom_in_ranges_from_the_fermi_level": {"−1.5 to 0 eV": 0.71, "−0.3 to 0 eV": 0.26, "0 to 0.3 eV": 0.17, "0 to 1.5 eV": 0.43}, "shares_at_the_fermi_level_percent": {"Fe 3d": 47, "Rh 4d": 24, "Al 3p": 22, "the rest": 7}, "states_at_the_fermi_level_per_eV_per_atom_of_its_element": {"Fe 3d": 0.33, "Rh 4d": 0.17, "Al 3p": 0.075}}, "structure": {"cell": {"a": 2.884, "c": 6.221}, "sites": [["Fe", "1a", 0, 0, 0], ["Rh", "1b", 0, 0, 0.5], ["Al", "2h", 0.5, 0.5, 0.2508]], "relaxed_in": "r²SCAN", "starting_structure": "a calculated one from the Alexandria database"}, "ground_state": {"method": "r²SCAN", "program": "our DFT code", "energy_above_hull_meV_per_atom": 35, "magnetic_order": "antiferromagnetic"}, "notes_on_the_results": {"notes": ["Within 1.5 eV of the Fermi level the density of states, per eV and atom and averaged over about 0.1 eV, is highest (1.20) at −1.10 eV. It stays above half of that from −1.48 to −0.53 eV. Within 1.5 eV of the Fermi level it is lowest (0.16) at +0.10 eV."]}, "run_times": {"this_property": ["Our DFT code, r²SCAN single point with density of states (8 atoms, 486 k-points, 2,816-point k-mesh for the density of states, spin-polarised): 14 s on 16 vCPUs (AMD EPYC)."]}}